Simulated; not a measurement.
{"formula": "Sc3Ir5B2", "space_group": "P4/mbm", "property": "Mössbauer parameters", "of": {"nucleus": "193Ir"}, "method": {"name": "r²SCAN", "program": "dft", "known_error": "These runs use's own PAW data, which differ from the ground state's."}, "notes": ["Spin–orbit coupling is left out, which can move the gradients at and beside Ir. In our tests it moved some heavy elements' by next to nothing, and Bi's in Bi₂Se₃ by over half."], "structure": {"cell": {"a": 9.561, "c": 3.056}, "sites": [["Sc", "2a", 0, 0, 0], ["Sc", "4g", 0.1766, 0.6766, 0], ["Ir", "2c", 0, 0.5, 0.5], ["Ir", "8j", 0.0704, 0.2228, 0.5], ["B", "4g", 0.3776, 0.8776, 0]], "relaxed_in": "r²SCAN", "starting_structure": "a calculated one from the Materials Project"}, "values": {"sites": {"Ir1": {"isomer_shift_mm_per_s": 0.16, "quadrupole_splitting_mm_per_s": 3.61, "Vzz_1e21_V_per_m2": 21.7, "asymmetry": 0.7, "Vzz_axis": "along c"}, "Ir2": {"isomer_shift_mm_per_s": 0.24, "quadrupole_splitting_mm_per_s": 1.5, "Vzz_1e21_V_per_m2": 9.44, "asymmetry": 0.41, "Vzz_axis": "along c"}}, "mean_isomer_shift_mm_per_s": 0.22}, "ground_state": {"method": "r²SCAN", "program": "dft", "energy_above_hull_meV_per_atom": 0, "magnetic_order": "none"}, "notes_on_the_results": {"notes": ["The parameters are for atoms at rest. Velocities are for the γ ray of 73 keV. The splitting has the sign of eQVzz, for the ground level's tabulated quadrupole moment Q of +751 mb (Stone, IAEA, INDC(NDS)-0833, 2021). A site's number counts its element's sites in the structure's order.", "By Löwdin's projections in the DFT code, Ir1's d orbitals hold 7.89 electrons, and dxy + dx²−y² − (dxz + dyz)/2 − dz² is +0.08, with z along the axis of Vzz; Ir2's d orbitals hold 7.96 electrons, and dxy + dx²−y² − (dxz + dyz)/2 − dz² is +0.08, with z along the axis of Vzz. These counts move charge from anions to cations, so they compare only between sites with like neighbours, and to about 0.03 electron. A positive imbalance makes Vzz more positive, but uneven p orbitals, which aren't counted, often outweigh it.", "The isomer shift is against Ir metal, from the density at the nucleus by a straight line that is fitted to the measured shifts of 7 sites. So few sites make the known error itself unsure, and five of them are complex ions, which we calculated in salts of our own choice."]}, "run_times": {"this_property": ["r²SCAN single point with electric field gradients (20 atoms, 650 k-points): 2.3 min on 4 vCPUs (Intel Xeon).", "r²SCAN single point with electric field gradients on a coarser k-mesh as a check (20 atoms, 324 k-points): 1.8 min on 4 vCPUs (Intel Xeon).", "r²SCAN single point (20 atoms, 324 k-points): 22 s on 16 vCPUs (AMD EPYC).", "Together these used 23 vCPU-minutes."]}}